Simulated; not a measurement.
{"formula": "K3NaW2O8", "space_group": "C2/c", "property": "lattice thermal conductivity", "of": {"temperature_K": 600}, "method": {"name": "the phonons' Boltzmann equation with three-phonon, four-phonon and isotope scattering, and wave-like tunnelling between branches, on forces from r²SCAN", "program": "The DFT code, phono3py 4.13 and FourPhonon 1.3, with our own scripts for the force constants", "known_error": "In our tests near 300 K, some in PBEsol, crystals that were too anharmonic for this method or had imaginary modes came out at 0.3 to 4 times the measured value."}, "notes": ["An element's sites are numbered in the order in which the structure lists them.", "Wavevectors q are in the reciprocal axes of the conventional cell.", "The values leave out spin–orbit coupling.", "The remaining notes are on the crystal's structure and ground state.", "In a wide-gap oxide of Ti, V, Nb, Ta, Mo or W, the gap in r²SCAN is typically 0 to 15% below the measured edge of absorption, by our tests."], "caution": "Some of these results are doubtful; see the notes after them.", "values": {"conductivity_W_per_m_K": null}, "structure": {"cell": {"a": 10.406, "b": 6.04, "c": 15.212, "beta": 90.62}, "sites": [["K", "4e", 0, 0.066, 0.25], ["K", "8f", 0.173, 0.4726, 0.9155], ["Na", "4a", 0, 0, 0], ["W", "8f", 0.1613, 0.4751, 0.6391], ["O", "8f", 0.0721, 0.2257, 0.6243], ["O", "8f", 0.0795, 0.3111, 0.0801], ["O", "8f", 0.1759, 0.4401, 0.2505], ["O", "8f", 0.1858, 0.0529, 0.4116]], "relaxed_in": "r²SCAN", "starting_structure": "a measured one from the Crystallography Open Database"}, "ground_state": {"method": "r²SCAN", "program": "dft", "energy_above_hull_meV_per_atom": 4, "magnetic_order": "none"}, "notes_on_the_results": {"notes": ["The conductivity isn't settled, since at 600 K the calculated widths of its phonons are on average 55.3% of their frequencies, counting none as over 100%, and we trust this perturbation theory only up to 8%. Without four-phonon scattering, whose calculated rates are unsure once they are so high, the mean width would be 12.8%. The fitted force constants give no imaginary phonon.", "The solution itself came to 0.69 W/(m K), as a mean over directions. That and the figures below may be far off, and count as no values. In our tests, crystals that were too anharmonic mostly came out at 0.4 to 0.9 times their measured conductivities, but CuI at 4 times. The force constants were fitted to the forces in 70 randomly displaced supercells, with Born charges found by perturbation theory with r²SCAN.", "By direction, the solution came to 0.70 W/(m K) along a, 0.67 along b and 0.71 along c, and its principal values are 0.67, 0.68 and 0.74. The lowest lies along b.", "The heat capacity is 2.25 MJ/(m³ K). In displacements as large as classical thermal motion's, the cubic forces are 23% of the harmonic ones. The strongest bonds set that figure, which says little of a loosely held atom. Over all the modes, most of which carry little heat, the phonons' widths are on average 55.3% of their frequencies, and would be 12.8% without four-phonon scattering. Four-phonon collisions make 76% of the scattering of those that carry the heat.", "Half of the heat is carried by phonons below 42 cm⁻¹, and nine tenths below 342, in a spectrum that reaches 949 and whose widest gap runs from 363 to 826. Half is carried by free paths of over 0.15 nm, in modes that hold 2.0% of the heat capacity. Half is carried by phonons that are faster than 1.4 km/s, and half by those that live longer than 0.16 ps. These medians follow whichever modes still carry the heat, so more scattering can raise them.", "By frequency, in steps of 50 cm⁻¹ from zero, the shares of the heat are 54, 12, 5, 5, 2, 2, 12 and 3%, with 4% above 400. By branch, counted from the lowest at each wavevector, the first 6 carry 11, 21, 6, 9, 7 and 2%, and the other 78 together 44%.", "These are the 8 modes with the largest shares of the heat on this mesh of 210 wavevectors, each with its number of equivalent wavevectors, its frequency, speed and lifetime, and their joint share: branch 2 at q = (0, 1/7, 0), ×2, 16 cm⁻¹, 2.0 km/s, 2.0 ps, 4.8%; branch 2 at q = (0, 0, 1/3), ×2, 13 cm⁻¹, 1.9 km/s, 1.9 ps, 3.9%; branch 2 at q = (1/5, 0, 0), ×2, 14 cm⁻¹, 2.1 km/s, 1.8 ps, 3.7%; branch 1 at q = (1/5, 0, 0), ×2, 11 cm⁻¹, 1.8 km/s, 1.6 ps, 2.2%; branch 5 at q = (0, 0, 1/3), ×2, 30 cm⁻¹, 3.6 km/s, 0.28 ps, 2.2%; branch 4 at q = (0, 1/7, 1/3), ×4, 34 cm⁻¹, 2.1 km/s, 0.67 ps, 1.9%; branch 3 at q = (1/5, 0, 0), ×2, 20 cm⁻¹, 2.9 km/s, 0.43 ps, 1.6%; branch 4 at q = (1/5, 1/7, 1/3), ×4, 38 cm⁻¹, 2.4 km/s, 0.31 ps, 1.5%. The modes nearest Γ also stand for the longer waves that the mesh misses, so their shares, and those of the lowest frequencies, depend on the mesh. The four-phonon rates are sampled at random, so the lifetime and share of a mode that is scattered mostly that way can be far off.", "It would be 23% higher without four-phonon scattering, the same with one isotope of each element, and the same by relaxation times, which treat every collision as resisting the flow. Tunnelling between modes gives 96% of it, or 0.67 W/(m K), which is left out of the shares of the heat above. In grains of 100 nm, whose walls scatter every phonon, it is 0.69 W/(m K), or 100% as much. That includes 0.67 W/(m K) of tunnelling, which was calculated again with the walls' scattering added to the modes' widths. Of the heat in those grains, tunnelling aside, half is carried below 43 cm⁻¹ and nine tenths below 342, and the lowest three branches carry 38%. With tunnelling, the conductivity within such a grain is 0.70 W/(m K) along a, 0.67 along b and 0.71 along c. Tunnelling isn't calculated again for the mean values without four-phonon scattering and with one isotope of each element, but is held at 0.67 W/(m K).", "By the fitted force constants, the lowest optical mode at Γ is 28 cm⁻¹, moving the atoms mostly along a, with 58% of its kinetic energy on W, 22% on O and 16% on K (16% on K2); and the lowest mode of the waves that double the cell, at q = (0, 0, 1/2), is 17 cm⁻¹, moving the atoms mostly along a, with 58% of its kinetic energy on W, 21% on O and 18% on K (13% on K2). Under 40 cm⁻¹ the fit can be off by tens of cm⁻¹, and can hide a weak instability. A mode can be low because its atoms are heavy, so these shares needn't show which atom is held most loosely.", "At 600 K its phonons are strongly damped. Heat then also shifts their frequencies, which is left out, and can change the value by a third or more. The widths and the four-phonon share may be too high, and the conductivity too low, since the crystal has stiff bonds, with phonons up to 949 cm⁻¹, and where such bonds swing, as in a molecular ion, this method can overstate four-phonon scattering.", "A separate calculation of its harmonic spectrum, by frozen waves, found no imaginary mode at its own wavevectors."]}, "run_times": {"this_property": ["Drawing of randomly displaced supercells: 3 s on 4 vCPUs (AMD EPYC).", "r²SCAN single point, 74 runs: from 7 s (84 atoms, 2 k-points) to 42 s (140 atoms, 6 k-points) on 16 vCPUs (AMD EPYC), summing to 21 min.", "r²SCAN DFPT permittivity and Born charges with their ground state (28 atoms, 24 k-points, further k-points of its own for the field's response): 22 s on 16 vCPUs (AMD EPYC).", "phono3py and FourPhonon, phonon Boltzmann transport with three-phonon scattering and randomly sampled four-phonon processes, after a fit of force constants to given forces (28 atoms, 210 three-phonon q-points): 9.9 min on 16 vCPUs (AMD EPYC).", "Together these used 8.3 vCPU-hours."]}}